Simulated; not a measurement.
{"formula": "YZrZn3", "space_group": "Cmcm", "property": "optical response and colour of a metal", "method": {"name": "r²SCAN", "program": "dft", "known_error": "In our tests on 21 metals, its reflectance near 633 nm missed the measured one by 4 percentage points in the median, but by 19 to 28 in copper, TiN and AuAl₂, and in an earlier test by 38 in VN."}, "notes": ["The spectrum is that of independent particles, without local fields or spin–orbit coupling. The free electrons' damping isn't calculated, but taken as 0.1 eV. The transitions between bands are smeared by 0.1 eV, and their lifetimes, which would smooth peaks and dips, are left out.", "A reflectance is a flat surface's at normal incidence, and the colour is that of its mirror reflection in daylight. They and ε are means over polarisations. The film is free-standing and has that mean ε, and the sunlight is AM1.5G. The sphere is far smaller than the wavelength, and a value for a range is a mean over photon energy.", "The lowest plasmon is taken as the first energy at which ε₁ rises through zero with an ε₂ under 2, or under 5 if that zero is sharp. The strongest peak of energy loss can lie far higher. Over 8 eV ε₁ often grazes zero, so the plasmon can be many eV wide, and another zero could have counted. Its energy hasn't been tested against measurement."], "values": {"unscreened_plasma_energy_of_free_electrons_eV": 3.78, "least_unscreened_plasma_energy_over_polarisations_eV": 2.26, "polarisation_of_plasmon_and_onset": "along a", "lowest_plasmon_eV": 14.21, "interband_onset_eV": null, "reflectance_percent": {"450 nm": 38, "550 nm": 46, "633 nm": 57, "650 nm": 58}, "permittivity_at_633_nm": {"ε1": -5.6, "ε2": 12}, "interband_ε2": {"0.5 eV": 66, "0.75 eV": 51, "1 eV": 30, "1.25 eV": 22, "1.5 eV": 16, "2 eV": 11, "3 eV": 8.5, "5 eV": 8.9}, "plasmonic_quality_−ε1/ε2_at_633_nm": 0.46, "colour_CIELAB": {"L*": 74, "a*": 6, "b*": 10, "C*": 12}, "sunlight_absorbed_by_an_opaque_piece_percent": 42, "daylight_through_a_10_nm_film_percent": 41, "width_of_hyperbolic_range_eV": 0.0, "absorption_of_a_small_sphere_in_water_um2_per_um3": {"400 to 700 nm": 23, "700 to 1350 nm": 6.7}, "mean_interband_ε2_from_800_to_2500_nm": 34}, "structure": {"cell": {"a": 3.461, "b": 26.13, "c": 4.296}, "sites": [["Y", "4c", 0, 0.0753, 0.25], ["Zr", "4c", 0, 0.7862, 0.25], ["Zn", "4c", 0, 0.3769, 0.25], ["Zn", "4c", 0, 0.476, 0.25], ["Zn", "4c", 0, 0.677, 0.25]], "relaxed_in": "r²SCAN", "starting_structure": "a calculated one from the Alexandria database"}, "ground_state": {"method": "r²SCAN", "program": "dft", "energy_above_hull_meV_per_atom": 49, "magnetic_order": "none"}, "notes_on_the_results": {"notes": ["The free electrons' plasma energy is 3.78 eV (4.9 along a, 2.3 along b and 3.7 along c). The plasmon is given for light polarised along a, where the crystal conducts best. That polarisation's ε₁ first rises through zero at 3.69 eV, but with an ε₂ of 6.6 that is too damped to count as a plasmon. The lowest zero that is sharp, or has little loss, is the plasmon at 14.21 eV.", "Up to 8 eV, the mean ε₂ of the transitions between bands has a local peak of 11 at 4.4 eV. For light polarised along a, the ε₂ of the transitions between bands is already over 1 at 0.3 eV, the lowest energy that is looked at, so no onset is given. A clear window, in which it stays under 1 just above the plasmon, is looked for only where the plasmon lies under 5 eV.", "At 633 nm, depending on the polarisation, it reflects 62% along a, 58% along b and 52% along c, a contrast of 10 points.", "The absorption of a small sphere of it in water has no strong, clear peak between 0.5 and 5 eV, but rises to 58 μm² per μm³ by 5 eV. The sphere's plasmon needs ε₁ near −3.5 and a small ε₂.", "From 2.38 eV to 3.69 eV, ε₁ is negative for one polarisation and positive for another, and that is the widest of several such stretches. But to count as hyperbolic it has to be larger in size than ε₂ in both, and no such range is 0.05 eV wide. Within that stretch it comes nearest at 2.88 eV, where ε is −2.3 + 9.3i along a, 2.6 + 8.1i along b and 3.3 + 8.3i along c."]}, "run_times": {"this_property": ["r²SCAN single point with independent-particle optics (10 atoms, 450 k-points, 141 bands, k·p interpolation between the k-points): 2.4 min on 4 vCPUs (AMD EPYC)."]}}